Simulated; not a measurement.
{"formula": "Cd2ZnS3", "space_group": "Imm2", "property": "self-trapping of a carrier as a small polaron", "of": {"carrier": "hole"}, "method": {"name": "r²SCAN supercell at one k-point, searched from several distortions in PBEsol, with the carrier's self-interaction avoided by taking its energy from an orbital of the distorted, neutral cell and its forces from a run with a twentieth of it, and corrected for the cell's size", "program": "VASP 6.6.1, with our DFT code for the permittivities, and pydefect 0.10.1 for the correction", "known_error": "In 34 cases in oxides and halides, of which only three were free holes, it agreed with measurement on whether a carrier traps itself."}, "notes": ["A starting distortion around a single atom was calculated for S, and for no other element.", "The remaining notes are on the crystal's structure and ground state.", "The gap in r²SCAN is typically 20 to 30% too narrow, by our tests."], "values": {"trapping_energy_eV": 0.0}, "structure": {"cell": {"a": 4.013, "b": 12.119, "c": 5.743}, "sites": [["Cd", "4d", 0, 0.3368, 0], ["Zn", "2a", 0, 0, 0.0013], ["S", "2b", 0, 0.5, 0.7219], ["S", "4d", 0, 0.1578, 0.7689]], "relaxed_in": "r²SCAN", "starting_structure": "a calculated one from the Alexandria database"}, "ground_state": {"method": "r²SCAN", "program": "our DFT code", "energy_above_hull_meV_per_atom": 12, "magnetic_order": "none"}, "notes_on_the_results": {"notes": ["The supercell has 48 atoms, and its images lie 9.9 Å apart. In that cell, at one mean-value k-point, away from Γ, VASP relaxed four starting distortions with PBEsol, and then with r²SCAN the lowest that stayed localised and the likeliest that didn't. In r²SCAN, at that k-point, the undistorted cell's highest filled orbital is 78% on S, 15% on Cd and 7% on Zn, counting only what lies within spheres about the atoms.", "No self-trapped hole was found. Held on a pair of S that were 3.80 Å apart, it costs 0.52 eV more than a free hole at the valence-band top, and is on the verge of spreading out. So the trapping energy is given as 0. A large polaron, wider than the cell, isn't ruled out."]}, "run_times": {"this_property": ["Our DFT code, r²SCAN single point (6 atoms, 64 k-points): 4 s on 4 vCPUs (Intel Xeon 6975P-C).", "Our DFT code, r²SCAN DFPT Γ-point phonons, permittivity and Born charges with their ground state (6 atoms, 120 k-points, 540-point k-mesh for the density and further k-points of its own for the field's response): 2.2 min on 4 vCPUs (Intel Xeon 6975P-C).", "pydefect, finite-size charge corrections, 6 runs: 2 s each on 4 vCPUs (AMD EPYC), summing to 12 s."]}}